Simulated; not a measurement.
{"formula": "ScTiP", "space_group": "P4/nmm", "property": "electric field gradients and quadrupole couplings", "method": {"name": "r²SCAN", "program": "dft", "known_error": "In our tests on 74 crystals, none a known magnet or with a U, 83 quadrupole couplings lay typically 10% from the measured ones, but small ones can be far off, and in four salts with nearly degenerate d orbitals Fe's Mössbauer splittings were mostly 1.6 to 3 times too large."}, "notes": ["The gradients are for atoms at rest. Vzz is the tensor's principal value of largest size. A coupling is the size of eQVzz/h, for the isotope's tabulated quadrupole moment Q (Stone, IAEA, INDC(NDS)-0833, 2021).", "The gradients are those of the magnetic state, whose order, uneven filling of the orbitals or slight distortion can give a site a gradient or an asymmetry that the structure's symmetry forbids. Where it makes a site's atoms differ, the largest is given. An NQR line leaves out the hyperfine field of that order, which would split it."], "caution": "Some of these results are doubtful; see the notes after them.", "structure": {"origin_choice": 2, "cell": {"a": 3.748, "c": 7.101}, "sites": [["Sc", "2c", 0.25, 0.25, 0.3568], ["Ti", "2a", 0.75, 0.25, 0], ["P", "2c", 0.25, 0.25, 0.7441]], "relaxed_in": "r²SCAN", "starting_structure": "a calculated one from the Alexandria database"}, "values": {"sites": {"Sc": {"Vzz_1e21_V_per_m2": -2.76, "asymmetry": 0.0, "Vzz_axis": "along c (towards a neighbouring P)", "isotope": "45Sc", "quadrupole_coupling_size_MHz": 14.7, "highest_NQR_line_MHz": 3.14}, "Ti": {"Vzz_1e21_V_per_m2": 0.96, "asymmetry": 0.0, "isotope": "49Ti", "quadrupole_coupling_size_MHz": 5.74, "highest_NQR_line_MHz": 1.23}, "P": {"Vzz_1e21_V_per_m2": 0.02}}}, "ground_state": {"method": "r²SCAN", "program": "dft", "energy_above_hull_meV_per_atom": 0, "magnetic_order": "ferromagnetic", "kind_of_order_is_decided_in_this_method": false}, "notes_on_the_results": {"notes": ["At Ti and P, a coarser mesh of k-points may change the gradient by up to a quarter, or by 0.04 × 10²¹ V/m² where it is small.", "At P the asymmetry comes out as 0.00. Only Vzz is given as a value, and it shows only that the gradient is near zero, since in a metal so small a one may be mostly the k-mesh's noise.", "The remaining notes are on the crystal's structure and ground state.", "The magnetic order is undecided, since the lowest states are too close to rank with confidence. DFT often gives a metal weak moments that the real one lacks, so this one's may not be real."]}, "run_times": {"this_property": ["r²SCAN single point with electric field gradients, 2 runs (6 atoms, spin-polarised): 18 s (1,960 k-points) and 30 s (3,872 k-points) on 16 vCPUs (AMD EPYC)."]}}